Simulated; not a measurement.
{"material": "Ruddlesden–Popper Ca₂ZrO₄, as a (001) film at −2% biaxial strain", "wanted": "its permittivity, soft modes and gap, as a capacitor's dielectric", "series": ["Ruddlesden–Popper A₂ZrO₄, as a (001) film at −2% biaxial strain: A changes", "Ruddlesden–Popper Ca₂MO₄, as a (001) film at −2% biaxial strain: M changes", "Ruddlesden–Popper Ca₂ZrO₄, as a (001) film under biaxial strain: the strain changes", "Ruddlesden–Popper Caₙ₊₁ZrₙO₃ₙ₊₁, as a (001) film at −2% biaxial strain: n changes"], "method": "Plane-wave PAW DFT in VASP 6.6.1 (a patched build, r10 and r13), at 0 K and without spin, in a neutral periodic cell, Ca₈Zr₄O₁₆. It has a cutoff of 600 eV, mostly the GW potentials, a correction for Pulay stress, and 8 k-points, moved a quarter of a step off Γ. The learned potential PET-MAD searched for distortions from 33 shaken starts, and PBEsol relaxed its lowest minimum. Each functional relaxed the atoms and the lattice itself, and went on downhill wherever a vibration at Γ was unstable, alone or with a strain, whose stiffness was taken from the learned potential. So only distortions with this cell's period were tried. The film is a bulk cell with no surfaces, which can stretch and shear out of its plane. Its strain is counted from the stress-free cell's lattice in the same functional, made tetragonal at its own volume, and is positive in tension. Force constants are by central differences: along all 81 directions in PBEsol, and along the soft and polar ones (11 in r²SCAN+rVV10 and 13 in the LDA) in the others, with PBEsol's between the rest. Optical permittivities and Born charges are by perturbation theory, which VASP doesn't have for meta-GGAs. So each permittivity that is labelled r²SCAN+rVV10 has that functional's structure and forces, but PBEsol's optical part and Born charges on that structure. For fields of 1 MV/cm, the atoms are relaxed at fixed strain under the field's forces on their zero-field Born charges, with the symmetry that the field leaves. Gaps are on a finer mesh through Γ. A hybrid's is for the r²SCAN+rVV10 structure, as PBEsol's gap there plus the hybrid's change from it on a coarse mesh. The dielectric-dependent hybrid is PBE0 with its share of exact exchange set to 1 over PBEsol's mean optical permittivity there. In the LDA the force constants and the relaxations in a field have a real-space grid twice as fine as the structure's, since the force on Zr is sensitive to it.", "definitions": "Permittivities are relative and at fixed strain, for one domain with classical ions at 0 K, and have no part from moving walls, hopping defects or carriers. a, b and c are the conventional axes of the ideal Ruddlesden–Popper structure, as this cell deforms them. Where it shears them, values along a, b and c are along the three perpendicular directions that lie nearest to them. A mean is a third of the trace. A numerical range is for every force constant being 0.1 eV/Å² stiffer or softer, and a permittivity is given as over a value where a direction that carries a dipole is too flat to resolve. The permittivity between two fields is the change in electric displacement over the change in field, each applied to the relaxed cell. An axis's soft mode is the lowest transverse vibration that gives at least a tenth of the ions' permittivity along it, or else the one that gives most. Where several give about a tenth, a slight change in the forces can change which that is. Even with no strain, a film's plane can split equal vibrations, and so their share. A negative frequency is an imaginary one. A polar distortion is one that allows a polarisation which the ions on their ideal sites wouldn't, and may be only a dopant's off-centring. Shifts are from the nearest ideal sites, less the anions' mean shift. Their polarisation has no part from the electrons, and includes that of the atoms that move around a dopant or vacancy, which isn't ferroelectricity. Space groups hold within 0.012 Å, and coordinations are Hoppe's effective ones. A cell's framework is the bonds of the cations on Zr's sites, up to 1.3 times each one's mean length. The cell counts as its phase while it keeps most of the ideal framework's bonds, gains few others, and keeps roughly its shape, so it may be tilted, distorted, or rebuilt around a dopant.", "known_errors": ["Against measurements, where the first method is judged by marks that were set beforehand. In these checks alone, a cell with any polar distortion counts as having a 1/ε of 0, since none of the measured crystals is ferroelectric.", "1/ε of zirconates, hafnates, scandates and like perovskites at room temperature, in r²SCAN+rVV10, PBEsol and the LDA: 22 values are off by a mean 10%, 13% and 11%, or with signs −2.5%, −8% and −2.3% (mark 20%). That passes.", "1/ε between undoped oxides or their axes, in r²SCAN+rVV10, PBEsol and the LDA: 20 changes are off by 23%, 24% and 26% of their mean size (mark 50%); the sign is right in 20, 20 and 20 of 20 (mark 80%). That passes. Scored again afterwards, with each polar cell's own permittivity: 20 changes are off by 24%, 26% and 26% of their mean size; the sign is right in 20, 19 and 20 of 20.", "Anatase's soft mode under strain, with no measurement on strained rutile, in r²SCAN+rVV10, PBEsol and the LDA: 3 changes are off by 113%, 121% and 62% of their mean size (mark 50%); the sign is right in 3, 3 and 3 of 3 (mark 100%). That misses.", "The permittivity in a field has no check against measurements for such oxides.", "Undoped oxides' soft modes at room temperature, in r²SCAN+rVV10, PBEsol and the LDA: 11 values are off by a mean 17%, 27% and 15%, or with signs −14%, −27% and −9% (mark 15%). That misses.", "Lattice constants from rutile to RuO₂, IrO₂ and SnO₂, in r²SCAN+rVV10, PBEsol and the LDA: 6 changes are off by 10%, 17% and 16% of their mean size (mark 20%); the sign is right in 6, 6 and 6 of 6 (mark 100%). That passes.", "Undoped oxides' lattice constants at room temperature, in r²SCAN+rVV10, PBEsol and the LDA: 12 values are off by a mean 0.2%, 0.3% and 1.2%, or with signs −0.2%, −0.3% and −1.2% (mark 0.5%). That passes.", "Undoped oxides' optical permittivity, which for the first method is PBEsol's on its structure, in r²SCAN+rVV10, PBEsol and the LDA: 7 values are off by a mean 15%, 16% and 15%, or with signs 15%, 16% and 15% (mark 10%). That misses.", "Undoped oxides' gaps, mostly optical ones, in HSE06, the dielectric-dependent hybrid, r²SCAN+rVV10, PBEsol and the LDA: 18 values are off by a mean 8%, 6%, 29%, 42% and 40%, or with signs −2.6%, 3.0%, −29%, −42% and −40% (mark 10%); 11 changes are off by 38%, 20%, 38%, 48% and 43% of their mean size (mark 50%); the sign is right in 10, 11, 10, 9 and 10 of 11 (mark 80%). That passes.", "A ferroelectric cell's permittivity is that of one frozen domain. So a dopant or strain that makes it more polar can lower it here, and yet raise it at room temperature, by bringing the Curie point nearer. No such permittivity has a check against measurements.", "A finer k-mesh moved a soft mode's force constant by up to 0.1 eV/Å² in rutile, anatase and SrTiO₃, which is about 3% of a permittivity of 100, and 30% of one of 1,000. Equivalent axes can differ by as much. Four cases were repeated whole on finer meshes, which moved their gaps by under 1%.", "In the first 63 repeats in Quantum ESPRESSO, with other potentials, PBEsol's 1/ε differed by a median 3%. Soft crystals differed more: KTaO₃'s permittivity was about 330 here and 2,500 there, and BaO's 109 and 75.", "The learned potential slightly favours polar forms. Of the first 135 cells that were searched again from another seed, two ended lower, by 1 and 4 meV per formula unit. "], "static_permittivity_normal_to_the_film": {"r²SCAN+rVV10": 15.9, "PBEsol": 16.7, "LDA": 16.5}, "static_permittivity_along_a_b_c": {"r²SCAN+rVV10": [22.5, 22.5, 15.9], "PBEsol": [24.1, 24.1, 16.7], "LDA": [23.3, 23.3, 16.5]}, "mean_static_permittivity": {"r²SCAN+rVV10": 20.3, "PBEsol": 21.6, "LDA": 21.0}, "principal_static_permittivities": {"r²SCAN+rVV10": [15.9, 21.5, 23.4], "PBEsol": [16.7, 23.0, 25.2], "LDA": [16.5, 21.8, 24.8]}, "optical_permittivity_along_a_b_c": {"PBEsol on the r²SCAN+rVV10 structure": [4.22, 4.22, 4.13], "PBEsol": [4.22, 4.22, 4.12], "LDA": [4.24, 4.24, 4.14]}, "normal to the film": {"static_permittivity's_numerical_range": {"r²SCAN+rVV10": [15.5, 16.3], "PBEsol": [16.3, 17.2], "LDA": [16.1, 17.1]}, "permittivity_between_fields_of_±1_MV_per_cm": {"r²SCAN+rVV10": 15.9, "PBEsol": 16.7, "LDA": 16.5}, "polarisation_gained_in_each_field_uC_per_cm2": {"r²SCAN+rVV10": [1.32, 1.32], "PBEsol": [1.39, 1.39], "LDA": [1.37, 1.37]}, "energy_stored_in_each_field_J_per_cm3": {"r²SCAN+rVV10": [0.66, 0.66], "PBEsol": [0.69, 0.69], "LDA": [0.69, 0.69]}}, "soft_mode_along_a_b_c_per_cm": {"r²SCAN+rVV10": [90, 90, 208], "PBEsol": [84, 84, 202], "LDA": [80, 80, 79]}, "its_share_of_the_ions'_permittivity": {"r²SCAN+rVV10": [0.2, 0.2, 0.37], "PBEsol": [0.2, 0.2, 0.39], "LDA": [0.24, 0.24, 0.11]}, "the_cell's_lowest_and_highest_optical_vibration_per_cm": {"PBEsol": [81, 765]}, "gap_eV": {"r²SCAN+rVV10": 4.65, "PBEsol": 4.11, "LDA": 4.12, "HSE06": 5.79, "dielectric-dependent hybrid": 6.44}, "dielectric-dependent_hybrid's_share_of_exact_exchange": 0.239, "space_group": {"r²SCAN+rVV10": "Pbca", "PBEsol": "Pbca", "LDA": "Pbca"}, "a_b_c_A": {"r²SCAN+rVV10": [3.969, 3.969, 12.037], "PBEsol": [3.961, 3.961, 12.001], "LDA": [3.925, 3.925, 11.867]}, "angles_deg": {"r²SCAN+rVV10": [90.0, 90.0, 90.0], "PBEsol": [90.0, 90.0, 90.0], "LDA": [90.0, 90.0, 90.0]}, "volume_per_formula_unit_A3": {"r²SCAN+rVV10": 94.81, "PBEsol": 94.16, "LDA": 91.43}, "mean_polar_shift_of_Zr_along_a_b_c_A": {"r²SCAN+rVV10": [0.0, 0.0, 0.0], "PBEsol": [0.0, 0.0, 0.0], "LDA": [0.0, 0.0, 0.0]}, "mean_angle_at_the_anions_that_join_octahedra_deg": {"r²SCAN+rVV10": 145.3, "PBEsol": 145.0, "LDA": 144.4}, "as_a_film": {"normal_along_a_b_c": [0.0, 0.0, 1.0], "mean_stress_in_the_plane_GPa": {"r²SCAN+rVV10": -4.5, "PBEsol": -4.4, "LDA": -4.7}, "energy_over_the_stress-free_cell_meV_per_formula_unit": {"r²SCAN+rVV10": 66.7, "PBEsol": 63.3, "LDA": 69.5}}, "what_explains_them_in_r²SCAN+rVV10": {"by_element": {"Ca": {"mean_bond_A": 2.335, "shortest_bond_A": 2.25, "coordination": 5.0, "largest_shift_A": 0.33, "mean_PBEsol_born_charge_along_a_b_c_e": [2.31, 2.31, 2.54]}, "Zr": {"mean_bond_A": 2.086, "shortest_bond_A": 2.078, "coordination": 6.0, "largest_shift_A": 0.0, "mean_PBEsol_born_charge_along_a_b_c_e": [5.77, 5.77, 4.84]}, "O": {"largest_shift_A": 0.62, "mean_PBEsol_born_charge_along_a_b_c_e": [-2.6, -2.6, -2.48]}}, "framework's_bonds": {"ideal": 24, "lost": 0, "new": 0}, "valence_edge": {"over_the_mean_potential_at_the_oxygen_cores_eV": 121.29, "elements'_shares": {"O": 0.94, "Ca": 0.05}}, "conduction_edge": {"over_the_mean_potential_at_the_oxygen_cores_eV": 125.95, "elements'_shares": {"Zr": 0.75, "Ca": 0.18, "O": 0.07}}}, "changes": {"from": "Ruddlesden–Popper Ca₂ZrO₄, as a (001) film at 0% biaxial strain", "1000 over the static permittivity normal to the film": {"r²SCAN+rVV10": -5.2, "PBEsol": -5.1, "LDA": -6.2, "methods_agree_on_the_sign": "yes"}, "1000 over the mean static permittivity": {"r²SCAN+rVV10": 0.9, "PBEsol": 1.0, "LDA": -0.7, "methods_agree_on_the_sign": "no"}, "the permittivity between fields of ±1 MV/cm normal to the film": {"r²SCAN+rVV10": 1.2, "PBEsol": 1.3, "LDA": 1.5, "methods_agree_on_the_sign": "yes"}, "the gap, in eV": {"r²SCAN+rVV10": 0.18, "PBEsol": 0.18, "LDA": 0.18, "HSE06": 0.19, "dielectric-dependent hybrid": 0.18, "methods_agree_on_the_sign": "yes"}}, "second_code": {"method": "PBEsol in Quantum ESPRESSO 7.5, with PseudoDojo's norm-conserving potentials at 100 Ry, on VASP's PBEsol structure and k-points. It has its own optical permittivity, Born charges and forces, with the ions free only along VASP's responses to fields. A negative inverse means that this structure is unstable there.", "1000_over_each_principal_static_permittivity": {"VASP": [39.6, 43.6, 59.9], "Quantum ESPRESSO": [39.2, 43.1, 59.5]}, "mean_optical_permittivity": {"VASP": 4.19, "Quantum ESPRESSO": 4.17}, "its_pressure_less_VASP's_GPa": -0.2}, "r²SCAN+rVV10_structure": {"cell_A": [[3.969, 3.969, 0.0], [3.969, -3.969, 0.0], [0.0, 0.0, -12.037]], "fractional_positions": {"Ca": "0.0128 0.5497 0.1561; 0.9872 0.4503 0.8439; 0.4872 0.0497 0.1561; 0.5128 0.9503 0.8439; 0.0128 0.9503 0.6561; 0.9872 0.0497 0.3439; 0.4872 0.4503 0.6561; 0.5128 0.5497 0.3439", "Zr": "0.0000 0.5000 0.5000; 0.5000 0.0000 0.5000; 0.0000 0.0000 0.0000; 0.5000 0.5000 0.0000", "O": "0.0911 0.5399 0.6682; 0.9089 0.4601 0.3318; 0.3110 0.3106 0.4676; 0.0911 0.9601 0.1682; 0.9089 0.0399 0.8318; 0.4089 0.0399 0.6682; 0.5911 0.9601 0.3318; 0.3110 0.1894 0.9676; 0.1890 0.8106 0.4676; 0.1890 0.6894 0.9676; 0.8110 0.1894 0.5324; 0.6890 0.6894 0.5324; 0.4089 0.4601 0.1682; 0.5911 0.5399 0.8318; 0.6890 0.8106 0.0324; 0.8110 0.3106 0.0324"}}, "run_times": ["a search with the learned potential PET-MAD, 2 runs (28 atoms): 101 to 125 s each on 16 vCPUs (AMD EPYC).", "PBEsol permittivity and Born charges by perturbation theory in Quantum ESPRESSO (28 atoms): 1,326 s on 16 vCPUs (AMD EPYC).", "PBEsol forces on displaced atoms in Quantum ESPRESSO, 3 runs (28 atoms): 429 to 927 s each on 16 vCPUs (AMD EPYC, Intel Xeon)."]}